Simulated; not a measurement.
{"formula": "Cs3B6H12S4Br", "space_group": "P6_3mc", "property": "Bader charges", "method": {"name": "r²SCAN, with Bader's analysis of the density", "program": "our DFT code", "known_error": "In our tests on over 100 crystals, our DFT code's and VASP's mean charges of an element differed by 0.01 e in the median, and by about 0.3 e at most, in perchlorates, where our DFT code's match a calculation with all the electrons."}, "notes": ["A Bader charge is not an oxidation state: in a salt it's usually smaller, and in an alloy it also counts how the atoms share the space.", "Our own script averages the atoms' charges, and gives any maximum of the density on a bond between two like atoms of a non-metal or metalloid to those atoms.", "The remaining notes are on the crystal's structure and ground state.", "The gap in r²SCAN is typically 20 to 30% too narrow, by our tests."], "values": {"mean_charges_e": {"Cs": 0.87, "B": 1.8, "H": -0.64, "S": -1.24, "Br": -0.83}, "mean_basin_volumes_Å3": {"Cs": 38.3, "B": 3.4, "H": 10.8, "S": 25.9, "Br": 44.9}}, "structure": {"cell": {"a": 10.479, "c": 8.735}, "sites": [["Cs", "6c", 0.159, 0.841, 0], ["B", "6c", 0.2349, 0.7651, 0.3727], ["B", "6c", 0.432, 0.568, 0.662], ["H", "6c", 0.4297, 0.5703, 0.8003], ["H", "6c", 0.4939, 0.5061, 0.6113], ["H", "12d", 0.1089, 0.4107, 0.329], ["S", "2b", "1/3", "2/3", 0.2904], ["S", "6c", 0.2311, 0.7689, 0.5925], ["Br", "2a", 0, 0, 0.2528]], "relaxed_in": "r²SCAN", "starting_structure": "a calculated one from the Materials Project"}, "ground_state": {"method": "r²SCAN", "program": "our DFT code", "energy_above_hull_meV_per_atom": 0, "magnetic_order": "none"}, "run_times": {"this_property": ["Our DFT code, r²SCAN single point with Bader charges (52 atoms, 80 k-points): 28 s on 16 vCPUs (AMD EPYC)."]}}